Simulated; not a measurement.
{"formula": "MgZnTe2", "space_group": "Pmn2_1", "property": "Pockels effect", "method": {"name": "r²SCAN perturbation theory for χ⁽²⁾, the Raman tensors and the Born charges, and r²SCAN+rVV10 finite displacements for the vibrations at Γ, in a clamped cell at 0 K and at low optical frequency", "program": "The DFT code, with our own scripts for combining those by Veithen, Gonze and Ghosez's formula", "known_error": "In our tests on ten bulk crystals with gaps over 1.5 eV in r²SCAN, a main entry was typically 16% from the measured one and 0.6 to 1.3 times it, but three or four times off against films of AlN and GaN, and other entries were rougher."}, "notes": ["r is in Voigt's notation, with x, y and z along a, b and c. Symmetry gives the entries that aren't listed, and all change sign in the inverted crystal.", "Each largest value is over all polarisations of the light and directions of the field. The field's sense, which isn't given, is the one that makes r positive, and its parts' signs follow that.", "A field E changes the refractive index n by −n³rE/2.", "The values leave out spin–orbit coupling.", "The remaining notes are on the crystal's structure and ground state.", "The gap in r²SCAN+rVV10 is typically 20 to 30% too narrow, by our tests.", "With spin–orbit coupling a gap in r²SCAN+rVV10 is usually too narrow, so it needn't be nearer the real one than the gap without."], "caution": "The crystal's structure or ground state is in some doubt; see the notes after the results.", "values": {"largest_r_pm_per_V": 2.83, "largest_n3r_pm_per_V": 45.0, "largest_n3r_over_the_permittivity_along_the_field_pm_per_V": 5.03, "of_the_largest_r": {"light_polarised": "along c", "field": "along c", "electrons_part_pm_per_V": 2.98, "ions_part_pm_per_V": -0.15, "clamped_permittivity_along_the_field": 8.96, "vibrations_that_give_most": [{"frequency_cm-1": 246, "part_pm_per_V": -0.35, "kinetic_energy": "84% on Mg and 16% on Te"}, {"frequency_cm-1": 62, "part_pm_per_V": 0.13, "kinetic_energy": "71% on Te and 20% on Zn"}, {"frequency_cm-1": 174, "part_pm_per_V": 0.07, "kinetic_energy": "64% on Zn and 36% on Te"}]}, "r_pm_per_V": {"r33": 2.83, "r13": -1.62, "r51": -1.53, "r23": -1.29, "r42": -1.21}, "electrons_parts_pm_per_V": {"r33": 2.98, "r13": -1.44, "r51": -1.41, "r23": -1.19, "r42": -1.14}, "ions_parts_pm_per_V": {"r33": -0.15, "r13": -0.18, "r51": -0.12, "r23": -0.1, "r42": -0.07}, "refractive_indices_for_light_polarised": {"along a": 2.495, "along b": 2.466, "along c": 2.516}}, "structure": {"cell": {"a": 4.396, "b": 7.728, "c": 7.226}, "sites": [["Mg", "2a", 0, 0.086, 0], ["Zn", "2a", 0, 0.4233, 0.4981], ["Te", "2a", 0, 0.0997, 0.617], ["Te", "2a", 0, 0.4262, 0.1305]], "relaxed_in": "r²SCAN+rVV10", "starting_structure": "a calculated one from the Alexandria database"}, "ground_state": {"method": "r²SCAN+rVV10", "program": "dft", "energy_above_hull_meV_per_atom": 21, "magnetic_order": "none"}, "notes_on_the_results": {"notes": ["The electrons' response keeps r²SCAN's own gap, which is about 2.3 eV on its k-mesh, though a mesh can miss the band edges. The cell is clamped, as above its acoustic resonances, so the part that a piezoelectric strain adds is left out.", "The product n³r is largest for about the same light and field as r.", "The ratio of n³r to the clamped permittivity along the field is largest for about the same light and field as r.", "The remaining notes are on the crystal's structure and ground state.", "Another structure of this formula, one from Alexandria in space group I-42d, lies 5 meV per atom below the crystal."]}, "run_times": {"this_property": ["r²SCAN DFPT Raman tensors and χ⁽²⁾ with their ground state (8 atoms, 72 k-points, 420-point k-mesh for the density and further k-points of its own for the field's response): 15 min on 16 vCPUs (Intel Xeon).", "r²SCAN+rVV10 finite-difference Γ-point phonons with their ground state (8 atoms, 60 k-points): 44 s on 16 vCPUs (AMD EPYC).", "r²SCAN DFPT permittivity and Born charges with their ground state (8 atoms, 60 k-points, 200-point k-mesh for the density and further k-points of its own for the field's response): 43 s on 16 vCPUs (AMD EPYC).", "Together these used 4.3 vCPU-hours."]}}